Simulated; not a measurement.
{"formula": "Ca6MnN5", "space_group": "P6_3/mcm", "property": "surface energy and band edges", "of": {"face": "(0 0 0 1)", "terminations": ["half a plane of Ca, with 2 N at 1.46 Å beneath it as cut", "half a plane of Ca, with MnN3 at 1.61 Å beneath it as cut"]}, "method": {"name": "r²SCAN on a slab, with HSE06 for the band edges that are marked so", "program": "dft"}, "notes": ["The cut leaves half of one plane on each side, and a face that ends in a whole plane can have very different values.", "The cut breaks 22.6 Ca–N (2.40 to 2.72 Å) bonds per nm², for the two new faces together.", "The slab's two sides differ, so its energy and stress are their means, and any pair of numbers is in the order of the terminations.", "The slab is bare and stoichiometric. A learned potential (PET-OMat) chose its cut and starting positions, from which r²SCAN relaxed it, with its middle held.", "The remaining notes are on the crystal's structure and ground state.", "r²SCAN can choose the wrong magnetic order, or give one to a crystal that really has none."], "caution": "Some of these results are doubtful; see the notes after them.", "values": {"mean_surface_energy_J_per_m2": null, "ionisation_energy_eV": null, "electron_affinity_eV": null}, "structure": {"cell": {"a": 6.193, "c": 12.26}, "sites": [["Ca", "12k", 0.396, 0, 0.1189], ["Mn", "2a", 0, 0, 0.25], ["N", "4d", "1/3", "2/3", 0], ["N", "6g", 0.7142, 0, 0.25]], "relaxed_in": "r²SCAN", "starting_structure": "a calculated one from the Materials Project", "slab": {"atoms": 96, "thickness_A": 24.5, "surface_cell": {"a": 6.19, "b": 10.73, "gamma": 90.0}}}, "ground_state": {"method": "r²SCAN", "program": "dft", "energy_above_hull_meV_per_atom": 0, "magnetic_order": "antiferromagnetic"}, "notes_on_the_results": {"notes": ["The slab, or the cell that it's set against, may not have kept the crystal's state of spins and orbitals, since the slab has under a quarter of that cell's gap. So its figures are unreliable, and none is given as a value.", "The remaining notes are on the crystal's structure and ground state.", "Without a U, the gap in r²SCAN of a compound with moments on an open d shell can be several times too narrow."], "on_the_method": {"known_error": "None applies, since it gives no value."}}, "run_times": {"this_property": ["The learned potential PET-OMat, first guess at the structure, which DFT may not use (48 atoms): 14 s on 4 vCPUs (AMD EPYC).", "The learned potential PET-OMat, screening and relaxations of candidate slabs, 5 runs: from 12 s (at most 96 atoms) to 9.4 min (at most 200 atoms, 5 faces) on 16 vCPUs, summing to 23 min.", "r²SCAN relaxation in a fixed cell (96 atoms, 3 k-points, spin-polarised, cell with vacuum, 6 steps): 2.0 min on 16 vCPUs (AMD EPYC).", "r²SCAN relaxation in a fixed cell (144 atoms, 4 k-points, spin-polarised, cell with vacuum, 7 steps): 17 s on one H100 GPU.", "r²SCAN single point, 3 runs (spin-polarised): from 24 s (48 atoms, 50 k-points) to 4.4 min (96 atoms, 10 k-points, cell with vacuum) on 16 vCPUs, summing to 6.2 min.", "r²SCAN single point (144 atoms, 9 k-points, spin-polarised, cell with vacuum): 5.0 min on 32 vCPUs (AMD EPYC).", "r²SCAN relaxation in a fixed cell, 4 runs (spin-polarised, cell with vacuum): from 2.0 min (48 atoms, 6 k-points, 6 steps) to 55 min (96 atoms, 24 k-points, 12 steps) on 16 vCPUs, summing to 72 min.", "r²SCAN relaxation in a fixed cell (240 atoms, 4 k-points, spin-polarised, cell with vacuum, 7 steps): 16 min on 32 vCPUs (Intel Xeon).", "r²SCAN single point, 14 runs (spin-polarised): from 14 s (48 atoms, 16 k-points) to 23 min (96 atoms, 54 k-points, cell with vacuum) on 16 vCPUs, summing to 1.7 h.", "r²SCAN single point (240 atoms, 9 k-points, spin-polarised, cell with vacuum): 21 min on 32 vCPUs (Intel Xeon).", "r²SCAN single point with band energies, 2 runs (spin-polarised): 19 s (48 atoms, 8 k-points, bands at 1 k-point) and 14 min (144 atoms, 10 k-points, bands at 14 k-points, cell with vacuum) on 16 vCPUs (Intel Xeon).", "r²SCAN single point with band energies (240 atoms, 9 k-points, bands at 14 k-points, spin-polarised, cell with vacuum): 44 min on 32 vCPUs (Intel Xeon).", "HSE06 single point (48 atoms, 8 k-points, spin-polarised): 34 s on 32 vCPUs (AMD EPYC).", "HSE06 single point, 2 runs (spin-polarised, cell with vacuum): 6.5 min (48 atoms, 8 k-points) and 13 min (96 atoms, 3 k-points) on 16 vCPUs.", "HSE06 single point, out of memory (144 atoms, 4 k-points, spin-polarised, cell with vacuum): 42 s on 16 vCPUs (Intel Xeon).", "Together these used 110 vCPU-hours and 17 s of an H100.", "These runs were for 4 cuts of its faces together."]}}